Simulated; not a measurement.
{"formula": "Y2ScPtGa3Ge2", "space_group": "Amm2", "property": "Bader charges", "method": {"name": "r²SCAN, with Bader's analysis of the density", "program": "our DFT code", "known_error": "In our tests on over 100 crystals, our DFT code's and VASP's mean charges of an element differed by 0.01 e in the median, and by about 0.3 e at most, in perchlorates, where our DFT code's match a calculation with all the electrons."}, "notes": ["Sites are numbered by element in the order of the structure's list, and are given only where an element's atoms differ by 0.05 e or more.", "A Bader charge is not an oxidation state: in a salt it's usually smaller, and in an alloy it also counts how the atoms share the space.", "Our own script averages the atoms' charges, and gives any maximum of the density on a bond between two like atoms of a non-metal or metalloid to those atoms.", "Electrons between the atoms, as in an electride, count as an atom's unless the density has a maximum there.", "The values leave out spin–orbit coupling."], "structure": {"cell": {"a": 4.166, "b": 11.656, "c": 7.08}, "sites": [["Y", "4d", 0, 0.2061, 0], ["Sc", "2a", 0, 0, 0.3773], ["Pt", "2a", 0, 0, 0.7623], ["Ga", "2b", 0.5, 0, 0.0133], ["Ga", "4e", 0.5, 0.1215, 0.6683], ["Ge", "4e", 0.5, 0.1585, 0.2903]], "relaxed_in": "r²SCAN", "starting_structure": "a calculated one from the Open Quantum Materials Database"}, "values": {"mean_charges_e": {"Y": 1.62, "Sc": 1.53, "Pt": -1.7, "Ga": -0.02, "Ge": -1.5}, "charges_of_unlike_sites_e": {"Ga1": -0.14, "Ga2": 0.04}, "mean_basin_volumes_Å3": {"Y": 15.6, "Sc": 12.0, "Pt": 24.9, "Ga": 17.4, "Ge": 25.9}}, "ground_state": {"method": "r²SCAN", "program": "our DFT code", "energy_above_hull_meV_per_atom": 14, "magnetic_order": "none"}, "run_times": {"this_property": ["Our DFT code, r²SCAN single point with Bader charges (9 atoms, 480 k-points): 58 s on 4 vCPUs (AMD EPYC)."]}}